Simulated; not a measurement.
{"formula": "LiAgPa2O6", "space_group": "R3", "property": "Bader charges", "method": {"name": "r²SCAN, with Bader's analysis of the density", "program": "our DFT code", "known_error": "In our tests on over 100 crystals, our DFT code's and VASP's mean charges of an element differed by 0.01 e in the median, and by about 0.3 e at most, in perchlorates, where our DFT code's match a calculation with all the electrons."}, "notes": ["Sites are numbered by element in the order of the structure's list, and are given only where an element's atoms differ by 0.05 e or more.", "A Bader charge is not an oxidation state: in a salt it's usually smaller, and in an alloy it also counts how the atoms share the space.", "Our own script averages the atoms' charges, and gives any maximum of the density on a bond between two like atoms of a non-metal or metalloid to those atoms.", "The values leave out spin–orbit coupling.", "The remaining notes are on the crystal's structure and ground state.", "Few compounds of Pa have been made, so a missing competing phase is likelier than usual.", "Where empty 5f levels set the gap, that in r²SCAN can be far narrower than a hybrid functional's, and we haven't tested it against measurement.", "With spin–orbit coupling a gap in r²SCAN is usually too narrow, so it needn't be nearer the real one than the gap without."], "values": {"mean_charges_e": {"Li": 0.91, "Ag": 0.63, "Pa": 2.98, "O": -1.25}, "charges_of_unlike_sites_e": {"O1": -1.28, "O2": -1.22}, "mean_basin_volumes_Å3": {"Li": 3.5, "Ag": 18.3, "Pa": 15.7, "O": 14.5}}, "structure": {"cell": {"a": 5.649, "c": 15.224}, "sites": [["Li", "3a", 0, 0, 0], ["Ag", "3a", 0, 0, 0.4703], ["Pa", "3a", 0, 0, 0.2207], ["Pa", "3a", 0, 0, 0.7134], ["O", "9b", 0.0217, 0.3343, 0.2998], ["O", "9b", 0.0711, 0.7244, 0.7946]], "relaxed_in": "r²SCAN", "starting_structure": "a calculated one from the Alexandria database"}, "ground_state": {"method": "r²SCAN", "program": "our DFT code", "energy_above_hull_meV_per_atom": 59, "magnetic_order": "none"}, "run_times": {"this_property": ["Our DFT code, r²SCAN single point with Bader charges (10 atoms, 320 k-points): 30 s on 4 vCPUs (Intel Xeon)."]}}